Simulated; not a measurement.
{"formula": "CuAlSe2", "space_group": "I-42d", "property": "the gap in a hybrid whose share of exact exchange follows the crystal's screening", "method": {"name": "a dielectric-dependent hybrid, starting from the crystal as relaxed in r²SCAN", "program": "dft", "run_in": "DD-r²SCANH with spin–orbit coupling", "in_general": "DD-r²SCANH is r²SCAN with a share 1/ε∞ of exact exchange at every range. Elements beyond Ni bring spin–orbit coupling, except beside some lanthanides. Zero-point motion, narrowing wide gaps by up to 1 eV, is omitted. Allowing for both, over 39 solids (Riemelmoser et al., 2026, Nat. Commun. 17, 8323) its mean error was 0.1 eV for gaps under 4.5 eV and 0.4 above. HSE06 rivals it only below 2 eV. The DFT code gives the permittivity and the levels, and our own scripts find the band edges among them.", "caveats": ["This hybrid has no fitted number, but its authors chose r²SCAN as its base by agreement with measured band gaps, and this crystal may have been among those compared."]}, "notes": ["The DFT code calculated the crystal as relaxed in r²SCAN, with no atom moved, in the dielectric-dependent hybrid DD-r²SCANH, which here is r²SCAN with 14.4% exact exchange at every range."], "structure": {"cell": {"a": 5.595, "c": 11.049}, "sites": [["Cu", "4a", 0, 0, 0], ["Al", "4b", 0, 0, 0.5], ["Se", "8d", 0.2526, 0.25, 0.125]], "relaxed_in": "r²SCAN", "starting_structure": "a measured one from the Crystallography Open Database"}, "values": {"band_gap_by_DD-r²SCANH_in_eV": 2.48, "excess_of_the_least_direct_gap_over_the_band_gap_by_DD-r²SCANH_in_eV": 0, "electronic_permittivity_by_r²SCAN": 6.95}, "notes_on_the_results": {"notes": ["That share is the inverse of the electronic permittivity, which by perturbation theory in r²SCAN is 6.95, the mean of the principal values 6.91, 6.97 and 6.97.", "Band gap in DD-r²SCANH, with spin–orbit coupling: 2.48 eV, direct, at Γ. Without the coupling the band gap is 2.51 eV."]}, "run_times": {"this_calculation": ["r²SCAN DFPT permittivity and Born charges with their ground state (8 atoms, 147 k-points, 147-point k-mesh for the density and further k-points of its own for the field's response): 68 s on 16 vCPUs (Intel Xeon).", "r²SCAN-based global hybrid single point with band energies (8 atoms, 5×5×5 k-mesh, bands at 4 k-points): 53 s on 16 vCPUs (AMD EPYC).", "r²SCAN+SOC single point with band energies (8 atoms, 32 k-points, with a search for the band edges over many further k-points): 33 s on 16 vCPUs (Intel Xeon).", "r²SCAN-based global hybrid+SOC single point (8 atoms, 5×5×5 k-mesh): 7.0 min on 16 vCPUs (AMD EPYC).", "Together these used 2.5 vCPU-hours."]}}